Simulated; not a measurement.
{"formula": "Cs2AcNp3O12", "space_group": "C2/m", "property": "magnetic ordering temperature, exchange couplings and magnons", "method": {"name": "r²SCAN+U (U = 1 eV on Np) fit to collinear orders' energies, with a classical Monte Carlo", "program": "The DFT code and UppASD 6.0.2", "known_error": "Our tests had too few crystals with such spins to give its error."}, "notes": ["These values belong to the calculated collinear order, which may well not be the real one, and another order would have others.", "The couplings are from the energies of collinear orders, with the relaxed crystal held. 19 runs were made, in cells of up to 36 atoms. The k-meshes have 15 to 30 points.", "The Curie–Weiss temperature is much rougher than an ordering temperature, and can have the wrong sign where couplings compete.", "With the same couplings, quantum spins S would have mean-field and Curie–Weiss temperatures (S + 1)/S times as large as these classical ones.", "With a U the couplings and magnons may still be too strong. Classical spins order too low, which can hide that in the temperature.", "An element's sites are numbered as they come in the structure.", "The remaining notes are on the crystal's structure and ground state.", "The ground state's moments on neptunium are the spins alone, without the orbital moments that spin–orbit coupling brings. The real moments on neptunium, and their order, may be quite different, or they may vanish.", "With spin–orbit coupling a gap in r²SCAN+U is usually too narrow, so it needn't be nearer the real one than the gap without.", "r²SCAN+U can choose the wrong magnetic order, or give one to a crystal that really has none.", "With a U, an order of the f orbitals can distort a crystal far more than it really does."], "caution": "Some of these results are doubtful; see the notes after them.", "values": {"neel_temperature_K": null}, "structure": {"cell": {"a": 12.815, "b": 8.018, "c": 7.229, "beta": 119.44}, "sites": [["Cs", "4i", 0.3907, 0, 0.6311], ["Ac", "2a", 0, 0, 0], ["Np", "2c", 0, 0, 0.5], ["Np", "4e", 0.25, 0.25, 0], ["O", "4i", 0.1343, 0, 0.477], ["O", "4i", 0.3111, 0, 0.0164], ["O", "8j", 0.0656, 0.1758, 0.7532], ["O", "8j", 0.1907, 0.1931, 0.1832]], "relaxed_in": "r²SCAN+U (U = 1 eV on Np)", "starting_structure": "a calculated one from the Alexandria database"}, "ground_state": {"method": "r²SCAN+U", "program": "dft", "energy_above_hull_meV_per_atom": 0, "magnetic_order": "antiferromagnetic"}, "notes_on_the_results": {"notes": ["Because of the f moments of Np, none of the figures below is given as a value.", "They are fitted to E = −Σ J e·e over pairs of unit vectors, so a positive J favours parallel spins. There are 9 couplings, out to 8.0 Å, which take in those of longer bonds. Of the couplings, 3 are too small to tell from none, and taken as none. The fit misses the energies by 0.00 meV per spin, where those energies span 5.7 meV per spin. The spins are Np2 1.0 μB, by the orders' net moments. Spin–orbit coupling is left out, and the functional describes the f moments of Np badly, so what follows may be far from the truth.", "The chief couplings in meV, each with the first atom's number of such neighbours and how their spins lie: Np2–Np2 −2.77 (2 at 4.01 Å, opposed), 0.00 (2 at 6.41 Å, opposed), −0.02 (2 at 6.91 Å, opposed), 0.00 (2 at 7.56 Å, parallel), +0.08 (2 at 7.99 Å, parallel), +0.06 (2 at 8.02 Å, parallel).", "All of one atom's couplings add up to: Np2 +5.85 meV. In such a sum each counts as positive where it favours this order. In the model, parallel spins lie 5.6 meV per spin above this order, with the structure held.", "This order isn't quite stable in the model, but cooling it in UppASD finds nothing that is lower by a thousandth of its energy.", "In a classical Monte Carlo (UppASD) it orders at 4.1 K, against 23 K in mean field. In one direction its order has next to no stiffness, since its layers or chains are hardly coupled or since couplings cancel, and a lone layer or chain of such spins never quite orders. So the Monte Carlo's figure is only an estimate: the temperature at which the order spreads across the finite sample that was simulated, or across one of its layers. Whether and where the real crystal orders would depend on its anisotropy and on quantum fluctuations, which are left out. The Curie–Weiss temperature is −21 K for these classical spins.", "Magnons, by UppASD's linear spin-wave theory without anisotropy: their band is 12 meV wide, and long waves travel at 7.1 km/s in the fastest direction. The long waves' speed in the slowest direction couldn't be settled.", "The remaining notes are on the crystal's structure and ground state.", "The crystal's relaxation moved far from the starting structure.", "The crystal's relaxation began in space group R-3m with 18 atoms in the primitive cell, and didn't keep that symmetry."]}, "run_times": {"this_property": ["r²SCAN+U single point, 18 runs (spin-polarised): from 40 s (18 atoms, 30 k-points) to 4.0 min (36 atoms, 18 k-points) on 16 vCPUs, summing to 31 min.", "r²SCAN+U single point (18 atoms, 30 k-points, spin-polarised): 1.7 min on 4 vCPUs (Intel Xeon).", "UppASD, classical Heisenberg Monte Carlo temperature scan with the model's ground state and spin waves (2 spins and 12 couplings per cell, supercells of some thousands of spins): 25 s on 16 vCPUs (AMD EPYC).", "Together these used 8.5 vCPU-hours."]}}